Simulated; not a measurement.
{"material": "amorphous SiO₂/largely crystalline HfO₂ with an oxide layer of Lu, at 3.6×10¹⁴ cations/cm²", "family": "thinner and thicker dipole layers between amorphous silica and largely crystalline hafnia", "design": {"dopant": "Lu", "codopant": null, "share": 50, "cations": 4}, "added_cations_1e14_per_cm2": {"Lu": 3.63}, "method": "Learned potentials made this structure. NEP89 quenched the two films, and PET-MAD relaxed them, and then, with every mass set to 25 u, melted the middle of the stack at 5000 K, held it at 3200 K for 4.5 ps, cooled it to 1400 K in 9 ps and then to 100 K, and relaxed it. r²SCAN at 500 eV (PAW, Γ point, dipole correction) then relaxed it for up to 12 steps, towards 0.12 eV/Å. Atoms tagged 0 stayed where the potentials put them, and those tagged 2 moved as one body. The undoped stacks' and crystalline oxides' values were calculated beforehand in the DFT code, with the same PAW files. A threshold shift is the vacuum step of a blank, which is the same stack with a layer of HfO₂, less this stack's. The blank's layer has as many cations as this one. What HSE06 adds to the blank is taken from a blank with eight. No cell was tested for whether bonds still join the silica to the hafnia.", "check_against_measurements": "At this dose the method failed its check. With La, Al and Y, mean shifts from the blank were 0.165 V off, where predicting no shift gives 0.166, though the three came out in the measured order. From the stack with no layer, which wasn't the check's zero, they were 0.05 V off. The measured values were interpolated or scaled from other doses, and the other elements and quantities are unchecked at this one. No measured shift was compared for Lu.", "limits": "There is no silicon channel, gate metal or fixed charge, and the layer was put at the interface by hand. The potentials have no explicit long-range electrostatics. PET-MAD's energies favour large dipoles more than r²SCAN's do, so it probably exaggerates differences between layers. The slab's free faces can set its gap. The melt's height is fixed by an assumed volume for each oxide, which the added thickness mostly repeats.", "note": "This is one small glass. Its step scatters from glass to glass by 0.6 to 1.2 V, depending on the layer, so only the mean of many is a prediction. A state's shares are as the DFT code divides it among the atoms, and another division would give other shares.", "zero_of_the_shifts": "The blank only adds HfO₂ to HfO₂, which should shift nothing, yet its vacuum step lies 0.21 ± 0.05 V from that of the stack with no layer, for an unknown cause. So the zero of these shifts is unsure by about that much, and those from the blank were mostly more negative than the measured ones. This layer's mean shift is negative from the blank and positive from the stack with no layer, so the calculation doesn't show which way it moves a threshold.", "threshold_shift_of_all_cells_V": {"mean": -0.047, "standard_error": 0.087, "cells": 128, "mean_from_the_stack_with_no_layer": 0.166}, "r2SCAN": {"vacuum_step_hafnia_less_silica_eV": -1.14, "slab_gap_eV": 4.222, "highest_filled_state_shares": {"O": 0.92, "Si": 0.03, "Hf": 0.0, "Lu": 0.05}, "lowest_empty_state_shares": {"O": 0.39, "Si": 0.0, "Hf": 0.61, "Lu": 0.0}, "threshold_shift_V": -0.742, "largest_force_left_eV_per_angstrom": 0.114, "dopants": {"Lu": {"effective_coordination_number": 5.17, "oxygen_bond_angstrom": 2.227, "share_of_its_oxygens_on_Si": 0.56, "share_of_its_oxygens_on_Hf": 0.61}}, "Si_O_Si_bridges": 44, "oxygens_on_one_Si": 8, "O_O_bonds": 0}, "structure_from_the_learned_potentials": {"cell_angstrom": [10.5, 10.5, 28.0], "elements": "O O Si O O O O Si O O O Si O O O Si O Si Si O O O O O O O Si O Si Si O O O Si O O Si O Si O Si O O O O Si O O Si O Si O O O O Si O O Si O O Si Si O O Si Si O Si Si O O O Hf O Hf O Hf Hf Hf Hf Hf O O O O O Hf O O O O O O O Hf O Hf O Hf O Hf O O Hf O Hf O Hf O O O Hf O O O O Hf O O O O O Hf O Hf Hf O O O Hf O Hf O O O O Hf O Hf O O O O Lu O O O O O Lu Lu O Lu", "tags": "0111011001111001111101001101100101010000011001100000110001111011000011011112221212222212111212112221222111221211112221221212112112111111222221211111111111", "positions_angstrom": [[8.967, 6.445, 8.47], [7.373, 9.267, 15.356], [0.312, 4.378, 11.613], [5.109, 6.684, 10.094], [9.405, 0.626, 8.356], [10.153, 9.812, 14.156], [9.533, 4.921, 10.675], [9.169, 3.607, 6.601], [5.308, 5.463, 5.642], [5.498, 3.379, 13.393], [7.044, 9.42, 12.5], [7.681, 7.936, 12.1], [3.841, 8.009, 11.96], [7.286, 8.563, 8.233], [1.901, 3.538, 7.882], [10.305, 1.463, 12.21], [8.018, 10.45, 10.392], [2.022, 4.36, 9.273], [9.489, 10.374, 9.746], [2.683, 9.394, 9.892], [4.008, 9.13, 7.722], [3.612, 4.727, 9.426], [6.119, 5.39, 8.074], [0.86, 5.498, 9.143], [3.691, 0.112, 11.792], [8.672, 1.03, 12.714], [3.455, 10.267, 8.718], [9.21, 7.878, 12.648], [2.804, 9.234, 11.506], [6.698, 5.622, 6.523], [3.082, 10.198, 5.56], [10.45, 0.656, 10.778], [2.336, 0.606, 7.894], [7.438, 0.377, 11.822], [7.866, 4.524, 6.176], [0.941, 5.463, 12.599], [9.377, 0.523, 6.729], [7.292, 7.122, 6.167], [1.704, 3.716, 6.28], [3.676, 7.601, 5.427], [1.979, 0.696, 6.299], [1.396, 8.834, 12.27], [6.301, 7.092, 12.564], [3.804, 6.419, 7.606], [4.608, 0.813, 9.24], [4.128, 3.79, 12.633], [6.141, 1.226, 11.402], [8.884, 2.026, 6.276], [8.414, 7.812, 9.144], [9.402, 3.874, 8.186], [4.685, 5.792, 8.798], [0.396, 0.261, 6.151], [10.105, 3.063, 12.26], [5.574, 0.701, 13.899], [2.661, 4.949, 5.717], [9.754, 5.168, 9.091], [0.123, 4.007, 5.918], [1.499, 3.675, 10.645], [5.64, 2.178, 14.501], [4.224, 5.429, 12.288], [7.717, 7.524, 10.557], [7.172, 8.71, 6.599], [0.098, 8.538, 13.34], [4.036, 2.706, 11.377], [8.358, 9.813, 6.23], [4.127, 9.036, 6.106], [3.829, 6.07, 6.024], [2.122, 2.226, 5.723], [4.908, 6.79, 11.694], [4.591, 1.224, 10.935], [5.762, 9.239, 5.933], [9.708, 8.79, 9.427], [7.388, 4.22, 18.898], [7.33, 3.174, 17.085], [2.871, 3.839, 13.666], [3.866, 9.218, 21.039], [0.365, 5.337, 22.518], [2.114, 1.382, 22.142], [3.756, 8.019, 16.826], [7.362, 3.974, 21.049], [5.666, 5.722, 18.409], [2.115, 6.634, 22.147], [9.105, 5.385, 20.567], [7.367, 7.782, 22.573], [9.102, 0.134, 20.555], [0.364, 7.78, 22.569], [4.93, 9.764, 16.568], [0.364, 3.971, 21.044], [7.337, 9.65, 18.651], [3.885, 7.751, 14.801], [3.747, 1.342, 18.74], [5.617, 8.104, 20.758], [9.162, 4.189, 16.946], [2.113, 5.384, 20.563], [9.06, 6.929, 16.659], [0.436, 7.886, 16.592], [7.362, 2.529, 22.571], [7.364, 9.22, 21.039], [9.111, 2.858, 20.755], [9.168, 5.614, 18.407], [9.113, 8.104, 20.755], [0.363, 9.219, 21.04], [7.359, 0.087, 22.513], [0.356, 4.243, 18.912], [7.57, 8.197, 17.054], [0.408, 1.424, 18.633], [9.11, 1.384, 22.141], [5.612, 2.858, 20.757], [2.087, 0.138, 18.368], [5.616, 5.386, 20.565], [2.186, 1.518, 16.794], [5.924, 1.87, 17.732], [0.311, 2.845, 17.218], [5.77, 7.261, 16.904], [3.866, 0.084, 22.512], [2.116, 2.855, 20.752], [0.364, 2.528, 22.564], [9.327, 0.129, 18.507], [5.611, 0.135, 20.553], [3.865, 7.779, 22.569], [5.604, 4.345, 16.931], [2.114, 8.105, 20.755], [7.472, 6.764, 18.676], [5.616, 6.633, 22.151], [3.792, 9.321, 18.875], [3.923, 2.814, 17.379], [5.612, 1.38, 22.142], [0.676, 7.509, 14.487], [2.094, 3.967, 16.944], [0.356, 0.087, 22.512], [5.372, 0.084, 18.387], [2.003, 9.19, 16.871], [2.116, 5.479, 18.33], [0.412, 9.425, 18.977], [0.451, 6.732, 18.319], [0.015, 2.157, 15.37], [7.361, 5.338, 22.529], [9.113, 6.635, 22.151], [3.861, 2.527, 22.571], [3.864, 3.971, 21.046], [2.111, 0.132, 20.559], [2.125, 6.558, 16.391], [3.864, 5.337, 22.521], [3.858, 4.199, 18.916], [2.358, 6.16, 14.099], [9.479, 9.503, 16.838], [4.297, 2.311, 15.432], [8.698, 1.594, 17.279], [7.111, 2.347, 15.202], [1.137, 1.139, 13.007], [5.509, 9.227, 14.438], [2.031, 2.041, 14.631], [3.804, 6.656, 18.396], [8.842, 0.572, 15.169]]}, "structure_after_r2SCAN": {"cell_angstrom": [10.5, 10.5, 28.0], "elements": "O O Si O O O O Si O O O Si O O O Si O Si Si O O O O O O O Si O Si Si O O O Si O O Si O Si O Si O O O O Si O O Si O Si O O O O Si O O Si O O Si Si O O Si Si O Si Si O O O Hf O Hf O Hf Hf Hf Hf Hf O O O O O Hf O O O O O O O Hf O Hf O Hf O Hf O O Hf O Hf O Hf O O O Hf O O O O Hf O O O O O Hf O Hf Hf O O O Hf O Hf O O O O Hf O Hf O O O O Lu O O O O O Lu Lu O Lu", "tags": "0111011001111001111101001101100101010000011001100000110001111011000011011112221212222212111212112221222111221211112221221212112112111111222221211111111111", "positions_angstrom": [[8.967, 6.445, 8.47], [7.342, 8.743, 15.193], [0.271, 4.27, 11.578], [5.126, 6.647, 10.103], [9.405, 0.626, 8.356], [10.148, 9.669, 13.91], [9.506, 4.841, 10.654], [9.169, 3.607, 6.601], [5.308, 5.463, 5.642], [5.483, 3.135, 13.369], [7.145, 9.281, 12.447], [7.747, 7.789, 12.086], [3.976, 7.99, 11.971], [7.286, 8.563, 8.233], [1.901, 3.538, 7.882], [10.301, 1.355, 12.202], [8.005, 10.4, 10.344], [2.013, 4.35, 9.272], [9.484, 10.344, 9.726], [2.72, 9.341, 9.879], [4.008, 9.13, 7.722], [3.595, 4.739, 9.426], [6.119, 5.39, 8.074], [0.86, 5.498, 9.143], [3.696, 0.061, 11.776], [8.665, 0.931, 12.682], [3.455, 10.267, 8.718], [9.272, 7.624, 12.6], [2.859, 9.154, 11.489], [6.698, 5.622, 6.523], [3.082, 10.198, 5.56], [10.455, 0.594, 10.754], [2.336, 0.606, 7.894], [7.439, 0.266, 11.793], [7.866, 4.524, 6.176], [0.883, 5.361, 12.558], [9.377, 0.523, 6.729], [7.292, 7.122, 6.167], [1.704, 3.716, 6.28], [3.676, 7.601, 5.427], [1.979, 0.696, 6.299], [1.482, 8.641, 12.241], [6.351, 6.967, 12.575], [3.804, 6.419, 7.606], [4.608, 0.813, 9.24], [4.156, 3.667, 12.605], [6.144, 1.129, 11.397], [8.884, 2.026, 6.276], [8.414, 7.812, 9.144], [9.402, 3.874, 8.186], [4.685, 5.792, 8.798], [0.396, 0.261, 6.151], [10.092, 2.957, 12.245], [5.635, 0.363, 13.803], [2.661, 4.949, 5.717], [9.754, 5.168, 9.091], [0.123, 4.007, 5.918], [1.471, 3.616, 10.607], [5.622, 1.849, 14.378], [4.294, 5.308, 12.275], [7.719, 7.446, 10.533], [7.172, 8.71, 6.599], [0.155, 8.323, 13.276], [4.05, 2.652, 11.311], [8.358, 9.813, 6.23], [4.127, 9.036, 6.106], [3.829, 6.07, 6.024], [2.122, 2.226, 5.723], [4.952, 6.694, 11.704], [4.602, 1.163, 10.918], [5.762, 9.239, 5.933], [9.719, 8.765, 9.411], [7.346, 3.676, 18.784], [7.302, 2.676, 16.984], [2.884, 3.693, 13.614], [3.838, 8.603, 20.885], [0.336, 4.722, 22.365], [2.085, 0.767, 21.988], [3.768, 7.513, 16.73], [7.334, 3.359, 20.895], [5.651, 5.196, 18.287], [2.086, 6.019, 21.993], [9.076, 4.769, 20.413], [7.338, 7.167, 22.42], [9.074, -0.481, 20.402], [0.336, 7.165, 22.416], [4.948, 9.258, 16.438], [0.336, 3.356, 20.89], [7.323, 9.086, 18.482], [3.884, 7.33, 14.705], [3.748, 0.777, 18.629], [5.589, 7.489, 20.604], [9.125, 3.685, 16.842], [2.085, 4.768, 20.41], [9.083, 6.452, 16.582], [0.423, 7.478, 16.651], [7.333, 1.914, 22.417], [7.335, 8.605, 20.885], [9.082, 2.243, 20.601], [9.148, 5.096, 18.287], [9.085, 7.489, 20.601], [0.335, 8.604, 20.886], [7.33, -0.528, 22.359], [0.346, 3.666, 18.776], [7.534, 7.67, 16.866], [0.378, 0.833, 18.514], [9.082, 0.768, 21.987], [5.584, 2.242, 20.604], [2.08, -0.378, 18.236], [5.587, 4.771, 20.411], [2.171, 1.037, 16.708], [5.888, 1.327, 17.564], [0.256, 2.308, 17.139], [5.751, 6.718, 16.778], [3.837, -0.531, 22.358], [2.087, 2.24, 20.598], [0.336, 1.912, 22.41], [9.289, -0.427, 18.349], [5.583, -0.48, 20.4], [3.836, 7.164, 22.415], [5.57, 3.828, 16.825], [2.086, 7.489, 20.601], [7.448, 6.227, 18.538], [5.587, 6.018, 21.998], [3.804, 8.752, 18.726], [3.916, 2.259, 17.267], [5.584, 0.765, 21.988], [0.683, 7.36, 14.495], [2.034, 3.461, 16.726], [0.328, -0.528, 22.358], [5.371, -0.458, 18.254], [2.051, 8.725, 16.755], [2.095, 4.922, 18.176], [0.365, 8.795, 18.754], [0.44, 6.162, 18.271], [-0.047, 1.723, 15.28], [7.333, 4.722, 22.375], [9.085, 6.02, 21.997], [3.833, 1.912, 22.417], [3.836, 3.356, 20.892], [2.083, -0.483, 20.405], [2.084, 6.112, 16.317], [3.836, 4.722, 22.367], [3.786, 3.619, 18.77], [2.305, 5.886, 14.082], [9.456, 9.052, 16.625], [4.248, 1.905, 15.275], [8.651, 1.096, 17.202], [7.092, 1.996, 15.081], [1.19, 1.052, 12.914], [5.469, 8.851, 14.286], [2.018, 1.879, 14.593], [3.783, 6.096, 18.27], [8.769, 0.191, 15.036]]}, "run_times": ["melt and quench of 2 cells with the learned potential PET-MAD, 64 runs (154 atoms): 1,735 to 4,875 s each on 4 vCPUs (AMD EPYC, Intel Xeon).", "r²SCAN relaxation, 128 runs (154 atoms): 93 to 988 s each on 16 vCPUs (AMD EPYC, Intel Xeon).", "HSE06 single point, 4 runs (154 atoms): 385 to 633 s each on 16 vCPUs (AMD EPYC, Intel Xeon)."]}